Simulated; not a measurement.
{"formula": "C32H30N4O4", "space_group": "P-1", "property": "effective masses", "method": {"name": "r²SCAN+rVV10 without spin–orbit coupling or phonons, as the bare bands' conductivity masses, averaged over each edge's carriers at 300 K", "program": "The DFT code and BoltzTraP2 26.3.1"}, "notes": ["A carrier's mass is the harmonic mean over directions.", "The distance to the next band is the least at one k-point, among the states within 0.1 eV of the edge.", "A density-of-states mass gives the effective density of states at 300 K, and can lie under the conductivity mass where a band isn't parabolic.", "Values are capped at 50 mₑ. A heavier mass is only rough, and the interpolation's noise can make it far too light.", "Coordinates of k are in the reciprocal axes of the conventional cell.", "The remaining notes are on the crystal's structure and ground state.", "In a crystal of molecules, the gap in r²SCAN+rVV10 was typically 35 to 45% narrower than by G₀W₀ in our tests."], "structure": {"cell": {"a": 8.002, "b": 8.772, "c": 10.7, "alpha": 93.46, "beta": 108.55, "gamma": 109.18}, "sites": [["C", "2i", 0.0058, 0.1206, 0.205], ["C", "2i", 0.0283, 0.0454, 0.8019], ["C", "2i", 0.0444, 0.569, 0.8941], ["C", "2i", 0.0704, 0.5958, 0.1262], ["C", "2i", 0.0918, 0.6377, 0.7768], ["C", "2i", 0.1148, 0.6641, 0.0217], ["C", "2i", 0.1376, 0.8232, 0.7931], ["C", "2i", 0.2042, 0.1498, 0.8053], ["C", "2i", 0.2546, 0.5932, 0.7611], ["C", "2i", 0.3377, 0.0826, 0.8025], ["C", "2i", 0.3532, 0.852, 0.4834], ["C", "2i", 0.3566, 0.4732, 0.6183], ["C", "2i", 0.4233, 0.6255, 0.8681], ["C", "2i", 0.4379, 0.4223, 0.1535], ["C", "2i", 0.4573, 0.0943, 0.4031], ["C", "2i", 0.4721, 0.501, 0.2811], ["H", "2i", 0.0273, 0.4639, 0.4111], ["H", "2i", 0.0817, 0.9084, 0.1987], ["H", "2i", 0.1273, 0.6711, 0.2249], ["H", "2i", 0.1418, 0.2067, 0.2104], ["H", "2i", 0.2039, 0.7929, 0.0401], ["H", "2i", 0.2364, 0.2804, 0.809], ["H", "2i", 0.2545, 0.8923, 0.5158], ["H", "2i", 0.2924, 0.7188, 0.4525], ["H", "2i", 0.3227, 0.4131, 0.5169], ["H", "2i", 0.3048, 0.399, 0.0722], ["H", "2i", 0.3671, 0.5397, 0.3023], ["H", "2i", 0.3613, 0.1411, 0.4334], ["H", "2i", 0.4448, 0.6873, 0.9658], ["H", "2i", 0.475, 0.1589, 0.8015], ["H", "2i", 0.4748, 0.1387, 0.3132], ["O", "2i", 0.0716, 0.4368, 0.3407], ["O", "2i", 0.3743, 0.9194, 0.3687], ["N", "2i", 0.2222, 0.5198, 0.6387], ["N", "2i", 0.3068, 0.9223, 0.7977]], "relaxed_in": "r²SCAN+rVV10", "starting_structure": "a measured one from the Crystallography Open Database"}, "values": {"electron_mass_mₑ": 15, "electron_masses_by_direction_mₑ": {"at 5° from a": 8.3, "at 15° from [01−1]": 20, "at 21° from the normal to the ac plane": 42}, "electron_density_of_states_mass_mₑ": 12, "effective_density_of_conduction_states_at_300_K_per_cm3": 1e+21, "conduction_bottom_at": "Γ", "distance_to_the_next_conduction_band_eV": 0.0, "hole_mass_mₑ": 34, "hole_masses_by_direction_mₑ": {"at 6° from a": 15, "at 13° from b": "over 50", "at 2° from the normal to the ab plane": "over 50"}, "hole_density_of_states_mass_mₑ": 12, "effective_density_of_valence_states_at_300_K_per_cm3": 1e+21, "valence_top_at": "zone-boundary point k = (0.5, 0, −0.5)", "distance_to_the_next_valence_band_eV": 0.33}, "ground_state": {"method": "r²SCAN+rVV10", "program": "dft", "energy_above_hull_meV_per_atom": 224, "magnetic_order": "none"}, "notes_on_the_results": {"notes": ["Holes, whose edge lies at the zone-boundary point k = (0.5, 0, −0.5): 14.6 mₑ at 6° from a, 57 at 13° from b and 980 at 2° from the normal to the ab plane, with a harmonic mean of 34.5. Their density-of-states mass, with all bands and valleys, is 12.0 mₑ. At the edge's own wavevector, the next band lies 0.43 eV lower. Among the states within 0.1 eV of the edge, that vertical distance falls to about 0.33 eV."], "on_the_method": {"known_error": "We have no test on crystals of molecules or on bands as narrow as its electrons' and holes', whose masses depend strongly on the functional, and whose real carriers often hop as small polarons."}}, "run_times": {"this_property": ["r²SCAN+rVV10 single point with band energies, 5 runs (70 atoms, 18 k-points): from 18 s (bands at 54 k-points) to 2.7 min (bands at 320 k-points) on 16 vCPUs, summing to 5.3 min.", "BoltzTraP2, band interpolation and Boltzmann transport (70 atoms, 7 bands, 318 irreducible k-points): 5 s on 4 vCPUs (AMD EPYC).", "Together these used 85 vCPU-minutes."]}}